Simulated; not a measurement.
{"formula": "AcSc(PO4)2", "space_group": "P-3m1", "property": "Bader charges", "method": {"name": "r²SCAN, with Bader's analysis of the density", "program": "our DFT code", "known_error": "In our tests on over 100 crystals, our DFT code's and VASP's mean charges of an element differed by 0.01 e in the median, and by about 0.3 e at most, in perchlorates, where our DFT code's match a calculation with all the electrons."}, "notes": ["A Bader charge is not an oxidation state: in a salt it's usually smaller, and in an alloy it also counts how the atoms share the space.", "Our own script averages the atoms' charges, and gives any maximum of the density on a bond between two like atoms of a non-metal or metalloid to those atoms.", "The values leave out spin–orbit coupling.", "The remaining notes are on the crystal's structure and ground state.", "The gap in r²SCAN is typically 20 to 30% too narrow, by our tests."], "structure": {"cell": {"a": 5.199, "c": 7.126}, "sites": [["Sc", "1a", 0, 0, 0], ["Ac", "1b", 0, 0, 0.5], ["P", "2d", "1/3", "2/3", 0.2633], ["O", "2d", "1/3", "2/3", 0.4781], ["O", "6i", 0.1722, 0.8278, 0.1932]], "relaxed_in": "r²SCAN", "starting_structure": "a calculated one from the Alexandria database"}, "values": {"mean_charges_e": {"Sc": 2.22, "Ac": 2.43, "P": 3.9, "O": -1.56}, "mean_basin_volumes_Å3": {"Sc": 8.4, "Ac": 21.3, "P": 2.7, "O": 16.0}}, "ground_state": {"method": "r²SCAN", "program": "our DFT code", "energy_above_hull_meV_per_atom": 41, "magnetic_order": "none"}, "notes_on_the_results": {"notes": ["The basins leave out 2% of the cell, where the density is under 0.001 electrons per bohr³."]}, "run_times": {"this_property": ["Our DFT code, r²SCAN single point with Bader charges (12 atoms, 288 k-points): 26 s on 4 vCPUs (Intel Xeon)."]}}